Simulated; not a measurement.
{"formula": "MnNiPdGa", "space_group": "F-43m", "property": "plasma frequency and Fermi velocity", "method": {"name": "r²SCAN", "program": "The DFT code and BoltzTraP2 26.3.1", "known_error": "In our tests on 28 metals, its plasma frequencies missed the measured ones by 13% in the median and were mostly too high, most of all in the magnets Fe and FeSn, at 1.7 and 2.6 times the measured."}, "notes": ["BoltzTraP2 interpolated the bands from 145 irreducible k-points. The sums over the Fermi surface are at 300 K, without spin–orbit coupling. The plasma frequency is Drude's, unscreened. All electrons are taken to have one mean free path λ, which isn't calculated. Correlations that make electrons heavier are left out.", "These are the figures of the magnetic order that is given, and can change much with that order.", "The remaining notes are on the crystal's structure and ground state.", "r²SCAN can give a metal moments that are too large, or that the real one lacks, and can choose the wrong order."], "structure": {"cell": {"a": 5.985}, "sites": [["Mn", "4a", 0, 0, 0], ["Ni", "4c", 0.25, 0.25, 0.25], ["Pd", "4d", 0.75, 0.75, 0.75], ["Ga", "4b", 0.5, 0.5, 0.5]], "relaxed_in": "r²SCAN", "starting_structure": "a calculated one from the Open Quantum Materials Database"}, "values": {"plasma_frequency_eV": 6.82, "rms_fermi_velocity_1e5_m_per_s": 6.46, "resistivity_times_mean_free_path_1e-16_ohm_m2": 7.67, "spin_polarisation_of_current_percent": 45}, "ground_state": {"method": "r²SCAN", "program": "dft", "energy_above_hull_meV_per_atom": 65, "magnetic_order": "ferromagnetic"}, "notes_on_the_results": {"notes": ["The mean plasma frequency is 5.80 eV for the majority spin and 3.58 eV for the minority spin, which add in squares. In these sums the two spins have 0.17 and 0.40 states per eV and atom, with root-mean-square velocities of 9.95 and 4.06 × 10⁵ m/s. With one relaxation time, the current's spin polarisation is 45%, in favour of the majority spin."]}, "run_times": {"this_property": ["r²SCAN single point with band energies, 3 runs (4 atoms, 16×16×16 k-mesh, spin-polarised): from 34 s (bands at 56 k-points) to 59 s (bands at 320 k-points) on 4 vCPUs (Intel Xeon), summing to 2.5 min.", "BoltzTraP2, band interpolation and Boltzmann transport, 2 runs (4 atoms, 6 bands): 9 s (145 irreducible k-points) and 10 s (56 irreducible k-points) on 4 vCPUs (AMD EPYC).", "Together these used 11 vCPU-minutes."]}}